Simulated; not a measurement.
{"formula": "Cu2MgSiSe4", "space_group": "Pmn2_1", "property": "piezoelectric response", "method": {"name": "r²SCAN, from the Berry phases and stresses of strained cells, the Born charges and the vibrations at Γ, at 0 K", "program": "dft", "known_error": "In our tests of r²SCAN on three crystals like wurtzite, d₃₃ was 2 to 20% from the measured one, and a soft crystal's coefficients, or those whose electrons' and atoms' parts largely cancel, can be much further off."}, "notes": ["The coefficients are the independent ones of one domain, in Voigt's notation, with x along a and y in the plane of a and b. e is for a held strain, and d for a free crystal.", "The remaining notes are on the crystal's structure and ground state.", "r²SCAN puts Cu's and Ag's filled d levels too high, so such a compound's gap is typically 0.6 to 1.1 eV too narrow, and can close."], "structure": {"cell": {"a": 7.955, "b": 6.782, "c": 6.514}, "sites": [["Cu", "4b", 0.2475, 0.1769, 0], ["Mg", "2a", 0, 0.3461, 0.4891], ["Si", "2a", 0, 0.6764, 0.9915], ["Se", "2a", 0, 0.3532, 0.887], ["Se", "2a", 0, 0.6966, 0.3441], ["Se", "4b", 0.2315, 0.8408, 0.8679]], "relaxed_in": "r²SCAN", "starting_structure": "a measured one from the Crystallography Open Database"}, "values": {"largest_longitudinal_e_C_per_m2": 0.23, "largest_longitudinal_d_pC_per_N": 3.0, "largest_shear_d_pC_per_N": 4.1, "size_of_hydrostatic_d_pC_per_N": 0.2, "largest_longitudinal_g_mV_m_per_N": 35.7, "largest_thickness_coupling_k2_percent": 0.5, "largest_shear_thickness_coupling_k2_percent": 0.7, "largest_clamped_film_e31f_C_per_m2": 0.2, "largest_harvesting_figure_GPa": 0.5, "e_C_per_m2": {"e15": -0.05, "e24": -0.06, "e31": -0.12, "e32": -0.11, "e33": 0.23}, "d_pC_per_N": {"d15": -2.3, "d24": -2.9, "d31": -1.7, "d32": -1.4, "d33": 3.0}, "elastic_constants_GPa": {"C11": 102, "C12": 51.5, "C13": 42.7, "C22": 97.5, "C23": 41.0, "C33": 120, "C44": 22.0, "C55": 22.4, "C66": 24.1}}, "ground_state": {"method": "r²SCAN", "program": "dft", "energy_above_hull_meV_per_atom": 14, "magnetic_order": "none"}, "notes_on_the_results": {"notes": ["The longitudinal e is largest in size along c, at +0.23 C/m². Of that, −0.53 comes from the electrons with the atoms held, and +0.76 from the atoms' shifts.", "A plate's most nearly longitudinal thickness vibration has a coupling k² of up to 0.5%, with the plate's normal along c. Along it, the static permittivity with the cell held is 9.3, and the stiffness against stretching is 120 GPa. A shear thickness vibration's k² is up to 0.7%, with the normal along (x, y, z) = (0.56, 0.00, 0.83).", "In a film that its substrate holds in the plane, the transverse coefficient e₃₁,f, which is the charge on its faces for a stretch in the plane, is up to 0.20 C/m² in size, with the film's normal along c. The harvesting figure e₃₁,f²/ε is up to 0.5 GPa, with the normal along c, where the film's relative permittivity is 9.3.", "In size, the largest longitudinal d is 3.0 pC/N, along c. The largest voltage coefficient g of a plate with electrodes on its faces, which is d over the free crystal's permittivity, both along its normal, is 35.7 mV m/N, along c. The largest shear coefficient of any cut is 4.1 pC/N in size, with the field along (x, y, z) = (0.53, 0.00, 0.85), and the shear in a plane that contains the field. The hydrostatic coefficient, which is the polarisation that an equal pressure on all sides gives, is 0.2 pC/N in size. For a field along the polar axis, in whichever sense gives the larger result, the least of the three principal strain coefficients is −1.7 pC/N."]}, "run_times": {"this_property": ["r²SCAN DFPT Γ-point phonons, permittivity and Born charges with their ground state (16 atoms, 72 k-points, 800-point k-mesh for the field's response in a reduced basis): 28 min on 16 vCPUs (Intel Xeon).", "r²SCAN single point with Berry-phase polarisation (16 atoms, 5×5×5 k-mesh): 81 s on 4 vCPUs (AMD EPYC).", "r²SCAN single point with Berry-phase polarisation, 6 runs (16 atoms, 5×5×5 k-mesh): 43 to 93 s each on 16 vCPUs, summing to 6.9 min.", "Together these used 9.4 vCPU-hours."]}}